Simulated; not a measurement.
{"material": "amorphous SiO₂/largely crystalline HfO₂ with an oxide layer of 75% Ta and 25% V", "family": "dipole layers between amorphous silica and largely crystalline hafnia", "design": {"dopant": "Ta", "codopant": "V", "share": 25}, "added_cations_1e14_per_cm2": {"Ta": 5.44, "V": 1.81}, "method": "Learned potentials made this structure. NEP89 quenched the two films, and PET-MAD relaxed them, and then, with every mass set to 25 u, melted the middle of the stack at 5000 K, held it at 3200 K for 4.5 ps, cooled it to 1400 K in 9 ps and then to 100 K, and relaxed it. r²SCAN at 500 eV (PAW, Γ point, dipole correction) then relaxed it for up to 12 steps, towards 0.12 eV/Å. Atoms tagged 0 stayed where the potentials put them, and those tagged 2 moved as one body. The undoped stacks' and crystalline oxides' values were calculated beforehand in the DFT code, with the same PAW files. A threshold shift is the vacuum step of a blank, which is the same stack with a layer of HfO₂, less this stack's.", "check_against_measurements": "This method missed its check: for six elements, differences between mean shifts were 0.32 V off, where 0.25 was allowed and predicting no change gives 0.44. That supports a large change's direction, and not its size. The other quantities are unchecked. No measured shift was compared for V.", "limits": "There is no silicon channel, gate metal or fixed charge, and the layer was put at the interface by hand. The potentials have no explicit long-range electrostatics. PET-MAD's energies favour large dipoles more than r²SCAN's do, so it probably exaggerates differences between layers. The slab's free faces can set its gap. The melt's height is fixed by an assumed volume for each oxide, which the added thickness mostly repeats.", "note": "This is one small glass. Its step scatters from glass to glass by 0.6 to 1.2 V, depending on the layer, so only the mean of many is a prediction. A state's shares are as the DFT code divides it among the atoms, and another division would give other shares.", "zero_of_the_shifts": "The blank only adds HfO₂ to HfO₂, which should shift nothing, yet its vacuum step lies 0.26 ± 0.05 V from that of the stack with no layer, for an unknown cause. So the zero of these shifts is unsure by about that much, and those from the blank were mostly more negative than the measured ones. This layer's mean shift is negative from the blank and positive from the stack with no layer, so the calculation doesn't show which way it moves a threshold.", "threshold_shift_of_all_cells_V": {"mean": -0.199, "standard_error": 0.051, "cells": 126, "mean_from_the_stack_with_no_layer": 0.058}, "r2SCAN": {"vacuum_step_hafnia_less_silica_eV": -0.776, "slab_gap_eV": 1.95, "highest_filled_state_shares": {"O": 0.94, "Si": 0.0, "Hf": 0.06, "Ta": 0.0, "V": 0.0}, "lowest_empty_state_shares": {"O": 0.27, "Si": 0.01, "Hf": 0.01, "Ta": 0.04, "V": 0.68}, "threshold_shift_V": 0.042, "largest_force_left_eV_per_angstrom": 0.292, "dopants": {"Ta": {"effective_coordination_number": 4.67, "oxygen_bond_angstrom": 1.915, "share_of_its_oxygens_on_Si": 0.09, "share_of_its_oxygens_on_Hf": 0.57}, "V": {"effective_coordination_number": 3.81, "oxygen_bond_angstrom": 1.724, "share_of_its_oxygens_on_Si": 0.12, "share_of_its_oxygens_on_Hf": 0.38}}, "Si_O_Si_bridges": 45, "oxygens_on_one_Si": 6, "O_O_bonds": 0}, "structure_from_the_learned_potentials": {"cell_angstrom": [10.5, 10.5, 30.0], "elements": "O O Si O O O O O O O Si O O O Si Si O O Si Si O O Si Si O O Si O Si Si O Si Si Si Si Si O Si Si O Si O Si O O O O O Si O O O O O O Si O O O O O O O Si O O Si O O O O O O Hf Hf Hf O O O Hf O O O O O Hf O O O Hf Hf Hf O O O Hf O O O O O Hf O O O O O O O Hf O O O O Hf O Hf O O Hf Hf O O O Hf O O O O O Hf O Hf Hf Hf Hf O Hf O O O Hf O Hf O O O O O Ta O O O O O O O O Ta O Ta V O Ta O O O Ta Ta V O O", "tags": "1010001011010010111101101000001110001111111110101111000010000010000101112211222121112211111212222121121221212212111112122111222222211112111222211111111111111111111111111111", "positions_angstrom": [[8.353, 8.718, 10.076], [10.096, 2.97, 6.156], [0.861, 9.787, 11.305], [10.276, 7.886, 8.279], [8.275, 9.634, 7.636], [0.673, 5.413, 7.398], [8.262, 4.501, 10.528], [6.567, 9.819, 5.491], [1.141, 6.299, 9.82], [0.783, 0.735, 12.037], [7.968, 6.648, 6.505], [5.567, 9.905, 14.835], [10.433, 0.871, 7.7], [6.603, 4.826, 8.497], [6.862, 6.61, 12.427], [10.237, 1.318, 6.146], [4.89, 3.51, 13.357], [8.026, 10.427, 12.009], [7.942, 1.49, 11.83], [2.188, 5.544, 10.781], [8.426, 7.992, 5.649], [3.857, 2.182, 11.267], [5.199, 2.867, 11.916], [3.906, 7.888, 8.055], [3.367, 6.596, 11.204], [9.047, 0.356, 5.521], [1.273, 0.52, 8.531], [5.052, 3.951, 6.675], [8.095, 9.594, 6.023], [8.754, 8.41, 8.588], [5.674, 3.942, 10.81], [3.58, 8.21, 11.104], [3.201, 2.668, 9.845], [2.573, 0.771, 5.992], [4.541, 2.48, 7.126], [5.128, 10.182, 6.156], [2.222, 8.977, 11.571], [0.155, 2.198, 12.333], [8.542, 8.978, 11.645], [7.564, 8.053, 12.496], [6.756, 4.917, 10.112], [4.629, 8.839, 12.203], [1.314, 4.567, 13.572], [2.772, 4.228, 10.032], [1.358, 5.204, 12.102], [2.347, 10.496, 7.427], [9.096, 2.105, 12.827], [4.578, 6.407, 7.906], [9.223, 3.297, 10.064], [0.057, 3.102, 10.973], [6.536, 6.342, 10.852], [8.345, 1.934, 10.303], [7.896, 7.128, 8.074], [5.435, 1.147, 6.838], [3.135, 2.264, 6.33], [9.962, 4.317, 7.118], [6.419, 1.849, 12.174], [4.354, 2.448, 8.733], [2.32, 7.533, 7.816], [6.473, 6.124, 6.148], [8.878, 5.3, 6.395], [1.109, 0.936, 5.311], [4.031, 8.508, 9.568], [0.96, 6.769, 8.291], [9.624, 3.639, 8.565], [4.681, 8.892, 7.041], [5.628, 5.337, 7.298], [1.941, 1.776, 9.34], [3.78, 10.468, 5.232], [10.148, 8.876, 11.881], [1.139, 2.933, 13.404], [0.8, 9.999, 9.692], [5.804, 5.618, 22.757], [7.059, 2.116, 24.339], [9.224, 9.158, 20.004], [3.636, 2.059, 20.607], [8.528, 5.62, 22.944], [5.805, 2.116, 22.757], [5.767, 0.367, 24.714], [1.917, 9.258, 21.032], [5.766, 7.373, 24.713], [1.97, 0.781, 20.589], [3.275, 5.584, 19.393], [9.792, 3.855, 21.016], [0.512, 3.868, 24.705], [9.644, 7.368, 23.232], [6.182, 7.191, 19.278], [9.37, 7.626, 21.125], [3.444, 10.387, 16.717], [2.155, 7.435, 18.704], [4.59, 5.104, 14.42], [7.062, 9.115, 24.339], [10.111, 2.986, 18.708], [3.28, 2.119, 22.953], [5.808, 9.113, 22.755], [9.642, 3.868, 23.231], [0.513, 0.368, 24.706], [1.938, 3.293, 20.358], [8.529, 9.117, 22.945], [4.44, 3.844, 21.156], [7.272, 4.889, 20.768], [4.392, 7.371, 23.243], [7.652, 1.267, 17.427], [8.209, 7.366, 24.762], [2.954, 3.868, 24.765], [4.645, 7.358, 21.232], [5.766, 3.87, 24.714], [8.804, 8.41, 18.131], [8.207, 3.868, 24.757], [1.804, 9.117, 24.339], [8.364, 4.965, 18.441], [0.512, 7.368, 24.706], [0.728, 8.86, 19.545], [9.063, 7.828, 14.839], [5.293, 5.608, 20.494], [9.603, 3.15, 16.29], [0.256, 1.905, 20.359], [0.555, 5.612, 22.749], [3.811, 2.697, 16.217], [1.806, 5.616, 24.337], [7.061, 5.618, 24.338], [3.373, 8.9, 19.639], [4.554, 0.294, 21.085], [7.181, 10.165, 19.992], [9.643, 0.369, 23.233], [3.277, 9.121, 22.953], [2.953, 0.369, 24.768], [3.278, 5.62, 22.951], [0.552, 2.116, 22.751], [8.209, 0.367, 24.76], [4.393, 0.369, 23.244], [9.761, 0.317, 21.178], [1.447, 5.3, 20.75], [6.645, 6.0, 17.541], [5.358, 8.938, 20.218], [4.394, 3.871, 23.242], [10.083, 0.608, 18.779], [10.493, 4.591, 17.469], [5.622, 4.676, 18.672], [0.554, 9.113, 22.751], [8.525, 2.117, 22.945], [1.806, 2.118, 24.337], [2.952, 7.368, 24.766], [3.824, 4.144, 17.73], [1.978, 7.193, 20.974], [4.861, 5.245, 16.404], [4.735, 2.091, 18.885], [0.0, 5.085, 14.336], [1.944, 4.463, 17.219], [9.827, 8.374, 16.597], [3.698, 8.295, 14.848], [1.095, 8.13, 17.055], [8.009, 5.654, 13.091], [3.754, 7.61, 17.436], [6.313, 7.74, 16.522], [9.635, 10.246, 16.168], [9.759, 6.27, 16.604], [7.439, 5.319, 15.766], [2.802, 1.23, 15.718], [7.482, 2.466, 19.787], [8.877, 5.964, 14.773], [8.328, 4.001, 19.897], [1.114, 1.449, 16.409], [4.83, 8.844, 16.63], [3.183, 0.397, 13.998], [2.655, 5.015, 14.323], [5.551, 6.435, 13.36], [6.509, 1.062, 18.832], [9.726, 1.437, 17.11], [4.291, 9.489, 13.848], [5.5, 9.891, 18.19], [0.62, 5.873, 19.088]]}, "structure_after_r2SCAN": {"cell_angstrom": [10.5, 10.5, 30.0], "elements": "O O Si O O O O O O O Si O O O Si Si O O Si Si O O Si Si O O Si O Si Si O Si Si Si Si Si O Si Si O Si O Si O O O O O Si O O O O O O Si O O O O O O O Si O O Si O O O O O O Hf Hf Hf O O O Hf O O O O O Hf O O O Hf Hf Hf O O O Hf O O O O O Hf O O O O O O O Hf O O O O Hf O Hf O O Hf Hf O O O Hf O O O O O Hf O Hf Hf Hf Hf O Hf O O O Hf O Hf O O O O O Ta O O O O O O O O Ta O Ta V O Ta O O O Ta Ta V O O", "tags": "1010001011010010111101101000001110001111111110101111000010000010000101112211222121112211111212222121121221212212111112122111222222211112111222211111111111111111111111111111", "positions_angstrom": [[8.358, 8.739, 10.072], [10.096, 2.97, 6.156], [0.907, 9.753, 11.264], [10.276, 7.886, 8.279], [8.275, 9.634, 7.636], [0.673, 5.413, 7.398], [8.296, 4.533, 10.487], [6.567, 9.819, 5.491], [1.14, 6.262, 9.82], [0.841, 0.699, 11.976], [7.968, 6.648, 6.505], [5.402, 9.201, 15.143], [10.433, 0.871, 7.7], [6.603, 4.826, 8.497], [6.924, 6.545, 12.418], [10.237, 1.318, 6.146], [4.88, 3.659, 13.27], [7.994, 10.379, 12.028], [7.956, 1.458, 11.869], [2.139, 5.5, 10.837], [8.426, 7.992, 5.649], [3.933, 2.129, 11.267], [5.241, 2.877, 11.92], [3.906, 7.888, 8.055], [3.353, 6.533, 11.208], [9.047, 0.356, 5.521], [1.273, 0.52, 8.531], [5.052, 3.951, 6.675], [8.095, 9.594, 6.023], [8.754, 8.41, 8.588], [5.736, 3.88, 10.76], [3.596, 8.136, 11.099], [3.224, 2.631, 9.879], [2.573, 0.771, 5.992], [4.541, 2.48, 7.126], [5.128, 10.182, 6.156], [2.255, 8.933, 11.523], [0.206, 2.148, 12.29], [8.592, 8.956, 11.642], [7.772, 7.906, 12.51], [6.774, 4.917, 10.103], [4.628, 8.671, 12.266], [1.327, 4.453, 13.625], [2.743, 4.167, 10.13], [1.317, 5.222, 12.192], [2.347, 10.496, 7.427], [9.158, 2.039, 12.832], [4.578, 6.407, 7.906], [9.218, 3.288, 10.062], [0.057, 3.083, 10.954], [6.515, 6.332, 10.852], [8.329, 1.936, 10.342], [7.896, 7.128, 8.074], [5.435, 1.147, 6.838], [3.135, 2.264, 6.33], [9.962, 4.317, 7.118], [6.466, 1.885, 12.279], [4.354, 2.448, 8.733], [2.32, 7.533, 7.816], [6.473, 6.124, 6.148], [8.878, 5.3, 6.395], [1.109, 0.936, 5.311], [4.067, 8.472, 9.579], [0.96, 6.769, 8.291], [9.624, 3.639, 8.565], [4.681, 8.892, 7.041], [5.628, 5.337, 7.298], [1.96, 1.744, 9.366], [3.78, 10.468, 5.232], [10.192, 8.871, 11.864], [1.236, 2.842, 13.317], [0.81, 9.961, 9.656], [5.587, 4.46, 22.837], [6.842, 0.958, 24.418], [8.975, 8.0, 20.209], [3.435, 0.925, 20.695], [8.31, 4.462, 23.024], [5.588, 0.958, 22.836], [5.55, -0.791, 24.793], [1.711, 8.172, 21.113], [5.548, 6.214, 24.793], [1.751, -0.313, 20.592], [2.964, 4.536, 19.432], [9.615, 2.779, 21.093], [0.295, 2.71, 24.785], [9.426, 6.21, 23.311], [5.934, 6.065, 19.266], [9.145, 6.402, 21.212], [3.141, 9.364, 16.969], [1.787, 6.347, 18.768], [4.637, 5.152, 14.471], [6.844, 7.956, 24.418], [9.95, 2.028, 18.722], [3.062, 0.961, 23.033], [5.591, 7.955, 22.835], [9.425, 2.71, 23.31], [0.296, -0.791, 24.786], [1.737, 2.196, 20.439], [8.312, 7.959, 23.025], [4.215, 2.727, 21.217], [7.007, 3.703, 20.791], [4.174, 6.213, 23.323], [7.455, 0.252, 17.504], [7.992, 6.208, 24.841], [2.737, 2.71, 24.845], [4.441, 6.185, 21.294], [5.549, 2.712, 24.794], [8.472, 7.513, 18.297], [7.99, 2.71, 24.837], [1.587, 7.959, 24.418], [8.049, 3.798, 18.473], [0.295, 6.21, 24.786], [0.467, 7.793, 19.65], [8.691, 7.048, 14.984], [5.052, 4.453, 20.487], [9.333, 2.227, 16.317], [0.057, 0.82, 20.407], [0.338, 4.454, 22.829], [3.482, 1.738, 16.726], [1.588, 4.458, 24.417], [6.844, 4.46, 24.418], [3.12, 7.742, 19.711], [4.221, -0.923, 21.224], [6.964, 8.984, 20.223], [9.425, -0.789, 23.312], [3.06, 7.962, 23.032], [2.736, -0.79, 24.848], [3.061, 4.462, 23.031], [0.335, 0.958, 22.831], [7.991, -0.792, 24.84], [4.176, -0.789, 23.324], [9.607, -0.822, 21.25], [1.145, 4.194, 20.827], [6.448, 4.95, 17.516], [5.097, 7.8, 20.332], [4.177, 2.712, 23.321], [9.9, -0.358, 18.835], [10.112, 3.702, 17.482], [5.304, 3.634, 18.598], [0.337, 7.955, 22.83], [8.308, 0.959, 23.024], [1.589, 0.959, 24.417], [2.734, 6.21, 24.846], [3.429, 3.556, 17.592], [1.699, 6.084, 21.042], [4.645, 4.472, 16.37], [4.795, 0.801, 19.195], [-0.072, 4.725, 14.419], [1.556, 3.948, 17.096], [9.46, 7.471, 16.746], [3.672, 7.425, 14.874], [0.7, 7.032, 17.133], [7.923, 5.361, 12.961], [3.398, 6.564, 17.468], [5.977, 6.736, 16.526], [9.426, 9.318, 16.274], [9.076, 5.333, 16.741], [6.982, 4.507, 15.451], [2.587, 0.287, 16.01], [7.523, 1.271, 19.934], [8.587, 5.215, 14.728], [8.155, 2.876, 19.967], [0.854, 0.532, 16.463], [4.522, 7.843, 16.808], [3.05, -0.415, 14.248], [2.666, 4.869, 14.386], [5.665, 6.51, 13.416], [6.425, -0.11, 19.003], [9.449, 0.52, 17.209], [4.257, 8.802, 14.025], [5.338, 8.764, 18.333], [0.268, 4.808, 19.198]]}, "run_times": ["melt and quench of 2 cells with the learned potential PET-MAD, 64 runs (172 atoms): 2,149 to 5,078 s each on 4 vCPUs (AMD EPYC, Intel Xeon).", "r²SCAN relaxation, 128 runs (172 atoms): 144 to 738 s each on 16 vCPUs (AMD EPYC, Intel Xeon).", "HSE06 single point, 4 runs (172 atoms): 580 to 1,245 s each on 16 vCPUs (AMD EPYC, Intel Xeon)."]}